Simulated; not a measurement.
{"formula": "CrAu6Zn2", "space_group": "P-1", "property": "magnetic ground state among collinear orders", "method": {"name": "r²SCAN", "program": "dft", "known_error": "On metals of V to Ni other than oxides and halides in our tests, it told rightly whether a magnet has a net moment or is an antiferromagnet in 82 of 96, made strong magnets' net moments 14% too large on average, and gave moments to 13 of 22 that have no magnetic order. Its competing phases and elements may have used any of our builds. Put on one zero, their energies agreed within 0.13 meV per atom in nine of ten, but about one magnetic run in fifty ended in another state."}, "notes": ["The moments are spins alone, and a site's is that within a sphere whose radius is about 0.4 of its atom's shortest bond.", "The values with spin–orbit coupling rest on a further run, with no atom moved and the spins started along c. All the others leave it out.", "r²SCAN puts the magnetic metals Cr, Fe and Co too low in energy beside many of their compounds, so one that has been made can seem unstable, most of all where that element is among its competing phases.", "Plain r²SCAN's moments in the antiferromagnetic metals that we tested were about right where the measured ones are large, but 1 to 2 μB too high where those are about 2 μB or less. Plain r²SCAN also gives moments, small or large, to many metals that have no magnetic order."], "caution": "Some of these results are doubtful; see the notes after them.", "structure": {"cell": {"a": 4.868, "b": 7.72, "c": 8.495, "alpha": 70.98, "beta": 85.31, "gamma": 80.79}, "sites": [["Cr", "2i", 0.2047, 0.3673, 0.1124], ["Au", "2i", 0.0225, 0.1916, 0.4486], ["Au", "2i", 0.1198, 0.5905, 0.3384], ["Au", "2i", 0.241, 0.7467, 0.9935], ["Au", "2i", 0.3032, 0.1424, 0.8921], ["Au", "2i", 0.3411, 0.5292, 0.7708], ["Au", "2i", 0.4386, 0.9303, 0.6721], ["Zn", "2i", 0.1247, 0.9758, 0.2171], ["Zn", "2i", 0.4568, 0.3031, 0.5495]], "relaxed_in": "r²SCAN", "starting_structure": "a calculated one from the Alexandria database"}, "values": {"magnetic_order": "antiferromagnetic", "kind_of_order_is_decided_in_this_method": true, "net_moment_μB_per_formula_unit": 0.0, "site_moments_μB": {"Cr": [3.7, -3.7]}, "with_spin_orbit": {"sizes_of_spin_moments_μB": {"Cr": 3.69}}, "without_it_on_the_same_k_points": {"sizes_of_spin_moments_μB": {"Cr": 3.7}}, "list_of_orders_from_another_structure_or_filling": [{"order": "the ground state's order (spins opposed in half of the Cr–Cr pairs at 3.41 Å and none at 7.14 Å)", "energy_meV_per_magnetic_atom": -60}, {"order": "spins opposed in all of the Cr–Cr pairs at 3.41 Å and all at 7.14 Å", "energy_meV_per_magnetic_atom": -42}, {"order": "spins opposed in half of the Cr–Cr pairs at 3.41 Å and half at 7.14 Å", "energy_meV_per_magnetic_atom": -41}, {"order": "spins opposed in half of the Cr–Cr pairs at 3.41 Å and all at 7.14 Å", "energy_meV_per_magnetic_atom": -30}, {"order": "parallel spins", "energy_meV_per_magnetic_atom": 0}]}, "ground_state": {"method": "r²SCAN", "program": "dft", "energy_above_hull_meV_per_atom": 28}, "notes_on_the_results": {"notes": ["By their coarse meshes of k-points, the list's energies can be several meV off.", "The runs in the list of orders had another structure, spin state or filling of the orbitals than the ground state, so their energies don't measure the coupling of its spins.", "The crystal's relaxation began in space group C2/c with 18 atoms in the primitive cell, and didn't keep that symmetry.", "Spins are opposed in all of the Cr–Cr pairs at 2.93 Å and in none at 3.81 Å. The spins form (101) layers 1.5 to 2.7 Å apart, two up and two down.", "This is the lowest state found from nine collinear starts. The list's distances and energies, per Cr, are from rougher runs with fewer k-points, on the structure to which parallel spins first relaxed. With the two compared states relaxed and with the full k-points, this state lies 87 meV per Cr below parallel spins. The list leaves out further states, from −15.8 up.", "Parallel spins gain 105 meV per Cr by a distortion that changes the crystal's symmetry, to which an opposed order led, and the comparison allows for that."]}}